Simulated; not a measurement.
{"formula": "Ge3SeS2", "space_group": "P2_1/m", "property": "dielectric response", "method": {"name": "r²SCAN perturbation theory for the field, and r²SCAN+rVV10 finite displacements for the vibrations, at 0 K", "program": "dft", "known_error": "In our tests against measurements, in r²SCAN, electronic permittivities of main-group and closed-shell compounds were typically 4% too high (65 crystals), and static ones from 20 to 40 were 16% off (20, mostly measured at room temperature)."}, "notes": ["In our tests on crystals that have gaps under 1.5 eV and no Pb or Bi, the electronic permittivity was up to 40% off.", "The indices and the reflectance, at normal incidence, hold well below the gap and above the vibrations, and the polarisability is by Clausius and Mossotti's relation. A single permittivity is a mean over directions, and the single index and the reflectance follow from the mean electronic permittivity. The principal indices are listed lowest first, and the birefringence is their spread.", "Tensors have x along a and y in the plane of a and b, and a Born tensor is that of the atom at its site's listed position, with a row for each direction of the field. An element's sites are numbered in the structure's order.", "The listed frequencies are harmonic, at Γ and transverse, with each degenerate set given once. Stability away from Γ wasn't calculated."], "caution": "Some of these results are doubtful; see the notes after them.", "structure": {"cell": {"a": 5.785, "b": 3.664, "c": 12.435, "beta": 98.87}, "sites": [["Ge", "2e", 0.1215, 0.25, 0.1519], ["Ge", "2e", 0.255, 0.25, 0.4931], ["Ge", "2e", 0.3393, 0.25, 0.8312], ["Se", "2e", 0.5227, 0.25, 0.2841], ["S", "2e", 0.7333, 0.25, 0.9491], ["S", "2e", 0.9478, 0.25, 0.6117]], "relaxed_in": "r²SCAN+rVV10", "starting_structure": "a calculated one from the Alexandria database"}, "values": {"static_permittivity": 24.8, "electronic_permittivity": 12.7, "ionic_permittivity": 12.2, "refractive_index": 3.56, "principal_refractive_indices": [3.327, 3.537, 3.808], "birefringence": 0.48, "reflectance_below_the_gap": 0.315, "electronic_polarisability_Å3_per_formula_unit": 24.7, "static_permittivity_tensor": [[29.4, 0, 5.4], [0, 24.8, 0], [5.4, 0, 20.3]], "electronic_permittivity_tensor": [[14.4, 0, 0.5], [0, 12.5, 0], [0.5, 0, 11.1]], "born_charges_e": [{"site": "Ge1", "mean": 3.05, "tensor": [[3.52, 0, 0.62], [0, 3.24, 0], [0.65, 0, 2.37]]}, {"site": "Ge2", "mean": 2.92, "tensor": [[3.12, 0, -0.19], [0, 3.2, 0], [-0.61, 0, 2.45]]}, {"site": "Ge3", "mean": 2.85, "tensor": [[3.22, 0, 0.1], [0, 3.05, 0], [0.62, 0, 2.29]]}, {"site": "Se", "mean": -2.78, "tensor": [[-3.11, 0, -0.08], [0, -2.83, 0], [-0.25, 0, -2.41]]}, {"site": "S1", "mean": -3.16, "tensor": [[-3.63, 0, -0.36], [0, -3.45, 0], [-0.64, 0, -2.39]]}, {"site": "S2", "mean": -2.88, "tensor": [[-3.12, 0, -0.09], [0, -3.21, 0], [0.22, 0, -2.31]]}], "infrared_active_frequencies_cm-1": [39, 51, 57, 65, 87, 136, 150, 174, 203, 206, 215, 224, 242, 290, 308], "permittivity_that_each_adds": [0.24, 0.01, 0.95, 0.12, 0.07, 1.1, 2.4, 1.71, 0.93, 1.93, 0.39, 1.72, 0.21, 0.26, 0.14], "other_optical_frequencies_cm-1": [41, 52, 57, 63, 74, 86, 98, 131, 155, 159, 176, 222, 227, 235, 237, 245, 299, 303], "highest_polar_longitudinal_frequency_cm-1": 317}, "ground_state": {"method": "r²SCAN+rVV10", "program": "dft", "energy_above_hull_meV_per_atom": 64, "magnetic_order": "none"}, "notes_on_the_results": {"notes": ["The least direct gap is only 0.98 eV in r²SCAN+rVV10, whose gaps are usually too narrow, so the electronic permittivity and the figures that grow with it may be too large. In our tests r²SCAN's ε∞ was 7% above measurement in GaAs, but 29% in Cu₂O, whose band edge has d states.", "Of the 12.2 that the ions add to the mean permittivity, 2.40 comes from the vibration at 150 cm⁻¹ (kinetic energy 52% Ge and 42% Se), 1.93 from that at 206 cm⁻¹ (77% S and 20% Ge) and 1.72 from that at 224 cm⁻¹ (42% S, 40% Ge and 19% Se). The lowest vibration that adds 0.1 or more is at 39 cm⁻¹ (78% Ge and 21% S), and adds 0.24. The polar vibrations' mean frequency, weighted by what each adds and taken over inverse squares, is 120 cm⁻¹.", "The lowest optical vibration's kinetic energy is 78% Ge and 21% S, and the highest one's 69% S and 31% Ge.", "The structure's symmetry forbids piezoelectricity.", "The remaining notes are on the crystal's structure and ground state.", "At its size, the gap in r²SCAN+rVV10 is typically 20 to 40% too narrow, by our tests, and can be under half the real one."]}, "run_times": {"this_property": ["r²SCAN+rVV10 finite-difference Γ-point phonons with their ground state (12 atoms, 100 k-points): 2.3 min on 16 vCPUs (AMD EPYC).", "r²SCAN DFPT permittivity and Born charges with their ground state (12 atoms, 100 k-points, further k-points of its own for the field's response): 72 s on 16 vCPUs (AMD EPYC).", "Together these used 56 vCPU-minutes."]}}